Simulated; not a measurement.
{"formula": "Mg2WRh3", "space_group": "P4/mmm", "property": "orbital make-up of the electronic states", "method": {"name": "r²SCAN, with Löwdin's projections of the states", "program": "our DFT code", "known_error": "In our tests on 61 crystals, our DFT code and VASP agreed within 0.05 eV on a centre and 1 point on a share nine times in ten, but another choice of orbitals often changes a share by 10 to 60% of itself, and typically moves a centre by 0.1 eV, or by 0.3 for an early metal's d and 0.7 for a metal's p."}, "notes": ["Our DFT code projects the states on free atoms' orbitals, made orthogonal by Löwdin's method, and our own script averages over energy, so counts and shares are approximate.", "A shell's centre is the mean energy of the middle 80% of its filled states, over all its element's atoms, and its marks are the means around their 10% and 90% points. Its count includes its share of the bonds, so a formally empty shell has one too.", "Energies are from the Fermi level, and states are counted down to −12 eV, or −17 for W 5d. A shell may have gaps between its marks, so its centre is a mean and needn't be a level. Weight in a distant band can pull a mark far out, and the centre too.", "Densities of states are of both spins, and are converged to about 5%, except beside narrow peaks and in dips. Those at the Fermi level are averaged over about 0.1 eV, so beside a steep edge they take in its tail.", "The rest of the states lies in shells that aren't named, such as most elements' outer s, or in no orbital, as between the atoms. Most metals' empty p shells aren't projected on, so their neighbours' counts and shares take in part of that weight.", "These states are calculated without spin–orbit coupling, which would split W 5d."], "values": {"filled_shells": {"W 5d": {"electrons_per_atom": 4.8, "centre_eV": -3.06, "lower_mark_eV": -5.3, "upper_mark_eV": -0.4}, "Rh 4d": {"electrons_per_atom": 8.6, "centre_eV": -2.55, "lower_mark_eV": -4.6, "upper_mark_eV": -0.8}}, "states_at_the_fermi_level_per_eV_per_atom": 0.62, "mean_states_per_eV_per_atom_in_ranges_from_the_fermi_level": {"−1.5 to 0 eV": 0.97, "−0.3 to 0 eV": 0.69, "0 to 0.3 eV": 0.52, "0 to 1.5 eV": 0.47}, "shares_at_the_fermi_level_percent": {"Rh 4d": 52, "W 5d": 26, "the rest": 22}, "states_at_the_fermi_level_per_eV_per_atom_of_its_element": {"W 5d": 0.95, "Rh 4d": 0.64}}, "structure": {"cell": {"a": 2.93, "c": 10.258}, "sites": [["Mg", "2g", 0, 0, 0.3396], ["W", "1a", 0, 0, 0], ["Rh", "1d", 0.5, 0.5, 0.5], ["Rh", "2h", 0.5, 0.5, 0.167]], "relaxed_in": "r²SCAN", "starting_structure": "a calculated one from the Alexandria database"}, "ground_state": {"method": "r²SCAN", "program": "our DFT code", "energy_above_hull_meV_per_atom": 90, "magnetic_order": "none"}, "notes_on_the_results": {"notes": ["Within 1.5 eV of the Fermi level the density of states, per eV and atom and averaged over about 0.1 eV, is highest (1.38) at −0.85 eV. Within 1.5 eV of the Fermi level it is lowest (0.29) at +0.65 eV."]}, "run_times": {"this_property": ["Our DFT code, r²SCAN single point with density of states (6 atoms, 576 k-points, 3,388-point k-mesh for the density of states): 24 s on 4 vCPUs (AMD EPYC)."]}}